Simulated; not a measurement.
{"formula": "MnSnF6", "space_group": "R-3", "property": "surface energy and band edges", "of": {"face": "(0 1 -1 2)", "termination": "F, with 2 F at 1.39 Å beneath it as cut"}, "method": {"name": "r²SCAN+U (U = 1.7 eV on Mn) on a slab, with HSE06 for the band edges that are marked so", "program": "dft", "known_error": "Magnets with a gap are untested, and on ten faces of other crystals ionisation energies were on average 0.8 eV too low in r²SCAN and 0.4 eV off in HSE06, and up to 1.7 and 1.1 too low. No slab in those tests had a U."}, "notes": ["The slab was started in the crystal's magnetic order, and no other was tried at the face.", "The band edges are the crystal's own, and leave out the face's states in the gap.", "The moments are sizes, for each element's outermost atoms, however deep those lie. Each is within a sphere whose radius is about 0.4 of its atom's shortest bond, so a change in that bond at the face changes the value by that alone.", "The cut parts a slightly buckled plane of atoms, and a face that ends in the whole plane can have very different values.", "The cut breaks 6.7 Mn–F (2.11 Å) bonds per nm², for the two new faces together.", "With a U, the d or f electrons at a face may have several states, and no other was sought.", "The slab is bare and stoichiometric. A learned potential (PET-OMat) chose its cut and starting positions, from which r²SCAN+U relaxed it, with its middle held. A reconstruction may have been missed.", "The values leave out spin–orbit coupling.", "The remaining notes are on the crystal's structure and ground state.", "In our tests on five chlorides and bromides, the gap in r²SCAN with a U was up to 1.5 eV too narrow. We have tested no fluoride, whose gap may be several eV too narrow.", "r²SCAN+U can choose the wrong magnetic order, or give one to a crystal that really has none."], "structure": {"cell": {"a": 5.291, "c": 14.319}, "sites": [["Mn", "3a", 0, 0, 0], ["Sn", "3b", 0, 0, 0.5], ["F", "18f", 0.0121, 0.3842, 0.2468]], "relaxed_in": "r²SCAN+U (U = 1.7 eV on Mn)", "starting_structure": "a calculated one from the Materials Project", "slab": {"atoms": 48, "thickness_A": 23.2, "surface_cell": {"a": 5.29, "b": 5.67, "gamma": 90.0}}}, "values": {"surface_energy_J_per_m2": 0.39, "ionisation_energy_eV": 8.14, "electron_affinity_eV": 5.13, "ionisation_energy_hse06_eV": 8.9, "electron_affinity_hse06_eV": 4.82, "gap_at_face_eV": 2.86, "filled_surface_states_above_valence_top_eV": 0.15, "tensile_surface_stress_averaged_over_directions_N_per_m": 0.2, "outer_atoms_move_out_from_slab_middle_A": {"F": 0.02}, "moment_within_spheres_of_topmost_atoms_μB": {"Mn": 4.2}, "their_moment_within_spheres_in_the_crystal_μB": {"Mn": 4.28}}, "ground_state": {"method": "r²SCAN+U", "program": "dft", "energy_above_hull_meV_per_atom": 0, "magnetic_order": "antiferromagnetic"}, "run_times": {"this_property": ["The learned potential PET-OMat, first guess at the structure, which DFT may not use (16 atoms): 12 s on 4 vCPUs (AMD EPYC).", "The learned potential PET-OMat, screening and relaxations of candidate slabs, 3 runs (at most 96 atoms): from 71 s (1 face) to 8.2 min (14 faces) on 16 vCPUs (AMD EPYC), summing to 12 min.", "r²SCAN+U relaxation in a fixed cell, 6 runs (spin-polarised, cell with vacuum): from 41 s (32 atoms, 12 k-points, 6 steps) to 2.6 min (80 atoms, 8 k-points, 7 steps) on 16 vCPUs (AMD EPYC), summing to 8.1 min.", "r²SCAN+U single point, 12 runs (spin-polarised): from 8 s (16 atoms, 4×4×4 k-mesh) to 1.8 min (80 atoms, 12 k-points, cell with vacuum) on 16 vCPUs (AMD EPYC), summing to 7.2 min.", "r²SCAN+U single point with band energies, 3 runs (spin-polarised, cell with vacuum): from 2.2 min (48 atoms, 16 k-points, bands at 38 k-points) to 4.0 min (80 atoms, 12 k-points, bands at 22 k-points) on 16 vCPUs (AMD EPYC), summing to 8.9 min.", "r²SCAN+U single point with band energies, 2 runs (16 atoms, bands at 1 k-point, spin-polarised): 11 s (24 k-points) and 13 s (36 k-points) on 4 vCPUs (AMD EPYC).", "HSE06 single point with band energies (16 atoms, 24 k-points, bands at 2 k-points, spin-polarised): 31 s on 16 vCPUs (AMD EPYC).", "HSE06 single point, 3 runs (spin-polarised, cell with vacuum): from 14 min (32 atoms, 9 k-points) to 32 min (48 atoms, 6 k-points) on 16 vCPUs (AMD EPYC), summing to 61 min.", "Together these used 26 vCPU-hours.", "These runs were for 3 cuts of its faces together."]}}